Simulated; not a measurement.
{"formula": "Hf2Si", "space_group": "I4/mcm", "property": "dilute substitutional solute", "of": {"solute": "As"}, "method": {"name": "r²SCAN supercell, relaxed in a fixed cell and corrected for its strain", "program": "dft", "known_error": "In pure non-magnetic metals, plain r²SCAN missed 22 measured heats of solution by 0.13 eV on average and up to 0.5, 32 changes of volume by 0.6 Å³ and up to 3.8, with transition metals' the worst, and 18 bindings with a vacancy by 0.07 eV and up to 0.2, and all three heats at saturation were 0.3 to 0.7 eV too high; no compound was checked."}, "notes": ["One atom of As took the place of one of Si or Hf in a supercell of 48 atoms that repeats every 10.3 Å, and the atoms were relaxed in the fixed cell. Each of two unlike sites was calculated.", "The values leave out spin–orbit coupling."], "structure": {"cell": {"a": 6.556, "c": 5.172}, "sites": [["Hf", "8h", 0.1568, 0.6568, 0], ["Si", "4a", 0, 0, 0.25]], "relaxed_in": "r²SCAN", "starting_structure": "a calculated one from the Materials Project"}, "values": {"replaces": "Si", "heat_of_solution_from_its_element_eV": -2.83, "chemical_potential_of_the_replaced_atom_for_that_heat_from_its_element_eV": -2.37, "heat_of_solution_at_saturation_eV": -0.12, "change_of_volume_Å3_per_solute_atom": 0.8}, "ground_state": {"method": "r²SCAN", "program": "dft", "energy_above_hull_meV_per_atom": 0, "magnetic_order": "none"}, "notes_on_the_results": {"notes": ["Its heat of solution on Si is −2.83 eV, counted from black As (space group Cmce, not its usual form), so dissolving it gives off heat. That is for the growth of the host that favours the solute most, with a chemical potential, counted from the element at 0 K, of −2.37 eV for Si, in equilibrium with elemental Hf. The heat would be 1.86 eV on Hf, in the growth that favours each. So those differences needn't be site preferences. The As prefers the site of Si to that of Hf by 5.21 eV where the host is grown poorest in Si, and the site of Si to that of Hf by 3.65 eV where it is poorest in Hf. At saturation the heat on Si is −0.12 eV, with chemical potentials, counted from the elements at 0 K, of −2.07 eV for As and −1.73 eV for Si, in equilibrium with solid Hf₂As from the Materials Project. With little or no cost even then, it may dissolve far beyond the dilute limit, or form a compound that isn't listed.", "With the As on Si, relaxing moves the nearest atoms: 2 Si by 0.07 Å outwards; 8 Hf by 0.02 Å outwards. The As stays on the site, and as nearest neighbours has 2 Si at 2.66 Å and 8 Hf at 2.81 Å. By the cell's stress and the host's bulk modulus, each atom of As would swell the crystal by 0.8 Å³, or 4% of a mean atom's volume. This state has no moments, and no run started with one on the solute.", "On Hf the As would change the volume by −1.9 Å³, and has 7 Hf at 2.64 to 3.21 Å and 4 Si at 2.98 Å.", "No site between the atoms was calculated. Each cell was relaxed again after the As had been pushed 0.3 Å off its place, so that no symmetry could hold it. That gained no more than 0.02 eV. A lower form may still have been missed. Zero-point motion and the entropy of vibrations are left out."]}, "run_times": {"this_property": ["Choice of a supercell: 3 s on 16 vCPUs (Intel Xeon).", "r²SCAN single point, 3 runs (6 atoms, 1,536 k-points): 17 to 24 s each on 4 vCPUs (AMD EPYC), summing to 64 s.", "r²SCAN single point, 2 runs (48 atoms, 192 k-points): 2.8 to 4.5 min each on 16 vCPUs (AMD EPYC).", "r²SCAN relaxation in a fixed cell, 6 runs (48 atoms, 3×3×3 k-mesh): from 47 s (4 steps) to 4.2 min (9 steps) on 16 vCPUs (AMD EPYC), summing to 10 min.", "Together these used 4.8 vCPU-hours.", "Its runs, timed or not, include those on the perfect crystal, but not any shared ones behind its elements' energies and its competing phases."]}}